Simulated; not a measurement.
{"material": "amorphous Ge₄₈Se₃₂S₂₀", "nominal_atomic_percent": {"Ge": 48.0, "S": 20.0, "Se": 32.0}, "how_its_cells_were_made": "A learned potential (a NEP) cooled 6 melts of about 100 atoms (starting temperature 1200 K) at 0.7 K/ps, under 0.3 GPa, and another, PET-MAD, annealed them. VASP, in r²SCAN+rVV10 without spin, then relaxed each glass's atoms and volume at 0 K. The melts were cooled under a load, which was chosen to bring six trial glasses near their measured densities. So fast a quench leaves more disorder than a real glass has, and the composition may really crystallise or unmix.", "cell": "Number 3 of 6. One cell's values scatter about the glass's.", "atoms_in_the_cell": {"Ge": 48, "S": 20, "Se": 32}, "structure": {"method": "A learned potential's quench, last relaxed in r²SCAN+rVV10 by our DFT code.", "cubic_cell_side_angstrom": 13.616, "positions_angstrom": {"Ge": [[3.71, 1.49, 9.81], [6.61, 12.92, 10.23], [12.14, 1.77, 11.2], [2.34, 8.52, 7.63], [10.4, 10.56, 9.98], [12.4, 8.96, 3.53], [1.44, 3.64, 6.96], [5.73, 10.57, 6.42], [3.95, 7.13, 10.81], [9.1, 1.7, 12.85], [10.18, 3.94, 8.43], [3.49, 10.5, 11.21], [3.31, 4.96, 7.96], [3.3, 4.04, 11.85], [1.1, 0.74, 0.7], [4.57, 0.33, 3.48], [8.03, 5.06, 5.33], [7.15, 7.92, 10.08], [9.89, 5.01, 11.6], [12.47, 0.73, 7.41], [1.84, 2.7, 4.63], [5.46, 0.49, 7.07], [8.71, 3.6, 2.33], [10.9, 12.89, 10.73], [0.48, 10.74, 11.84], [9.04, 1.09, 6.33], [0.83, 7.88, 1.13], [5.21, 6.11, 2.19], [10.94, 12.03, 4.58], [5.34, 3.44, 8.52], [5.09, 13.16, 13.41], [7.05, 6.91, 3.79], [9.45, 7.18, 10.59], [9.06, 8.57, 7.18], [12.83, 8.32, 8.53], [2.42, 3.64, 1.79], [5.98, 10.28, 2.19], [10.84, 10.25, 0.45], [11.49, 4.05, 6.34], [8.56, 6.58, 0.66], [0.85, 12.6, 3.36], [7.63, 4.77, 7.8], [2.1, 10.32, 4.05], [10.85, 8.87, 11.76], [1.88, 0.23, 11.02], [1.25, 6.63, 4.46], [5.56, 8.21, 0.75], [8.23, 13.41, 2.98]], "S": [[0.76, 1.96, 12.14], [11.2, 2.01, 13.37], [9.51, 12.37, 6.23], [11.76, 10.32, 8.21], [10.49, 5.62, 0.07], [3.38, 6.72, 6.5], [12.09, 2.08, 5.5], [8.35, 3.36, 11.51], [5.83, 12.74, 5.33], [7.28, 3.32, 4.12], [4.12, 13.15, 8.56], [3.23, 1.73, 1.02], [9.0, 7.35, 2.68], [2.49, 5.21, 0.22], [7.19, 7.06, 7.8], [7.36, 0.9, 8.09], [4.72, 2.47, 6.41], [3.53, 3.96, 3.72], [10.46, 9.83, 4.16], [2.44, 0.43, 4.66]], "Se": [[6.76, 9.4, 4.37], [4.35, 8.88, 9.23], [10.7, 13.37, 2.66], [3.5, 8.45, 12.83], [7.85, 11.47, 1.45], [2.06, 5.77, 10.11], [0.49, 12.28, 9.84], [0.66, 2.13, 8.56], [10.6, 6.99, 8.44], [13.27, 10.16, 1.64], [7.68, 1.56, 1.17], [4.03, 11.64, 2.47], [2.56, 12.61, 13.03], [10.38, 5.42, 4.78], [7.63, 8.41, 13.06], [2.76, 8.29, 2.82], [13.45, 5.39, 6.7], [3.25, 10.47, 6.23], [12.1, 12.01, 12.81], [0.28, 8.86, 5.38], [0.3, 3.14, 2.8], [8.71, 13.15, 11.94], [11.81, 4.36, 10.33], [10.3, 1.5, 8.58], [8.16, 10.13, 9.09], [12.69, 6.76, 2.72], [5.52, 1.23, 11.52], [5.5, 5.48, 11.25], [5.72, 11.09, 12.06], [13.16, 12.23, 5.39], [6.92, 4.89, 0.83], [13.11, 8.38, 11.06]]}}, "density": {"method": "The volume that VASP's r²SCAN+rVV10 gave after the learned potential's quench.", "known_error": "It was about 4% under the measured density in 32 chalcogenide glasses and films.", "g_per_cm3": 4.38}, "thermal_conductivity": {"method": "Calculated by the harmonic theory of Allen and Feldman, in r²SCAN+rVV10 without spin, by our plane-wave PAW DFT code. That relaxed the cell's atoms again at its volume, to 0.003 eV/Å, and found its force constants by perturbation theory, at 300 eV and Γ. They were interpolated to 4×4×4 wavevectors, with the long-ranged forces of the Born charges. A mode's diffusivity sums its couplings to the others by the heat flux, and we gave that sum's delta function a Gaussian's standard deviation of 0.47 meV, which is four spacings of the lower half of the modes. The modes have Bose–Einstein statistics, and the structure is frozen at every temperature. Anharmonicity, the long free paths of sound waves, any electrons' heat and a film's interfaces are left out.", "known_error": "It usually reads low, and it failed its check on changes. For about 35 chalcogenide glasses and films at room temperature, it gave a median of about 0.75 of the measured value, and 0.6 to 1.15 for eight in ten. Most bulk selenides read about 0.7, as did Ge₂Sb₂Te₅, the best-measured film, while one laboratory's films and two Te-rich glasses mostly read high. It followed the changes among bulk Ge–Ga–Se glasses, but among like tellurides it did worse than assuming none. Other temperatures are unchecked, and many such glasses soften or crystallise below 600 K.", "at_300_k_w_per_m_k": 0.22, "along_x_y_and_z_at_300_k_w_per_m_k": [0.205, 0.232, 0.222], "by_temperature_w_per_m_k": {"100 K": 0.189, "150 K": 0.206, "200 K": 0.214, "250 K": 0.217, "300 K": 0.22, "400 K": 0.222, "500 K": 0.223, "600 K": 0.223}}, "dielectric_response": {"method": "Perturbation theory in r²SCAN+rVV10 by our DFT code, on one shifted k-point, with the ions' part from the harmonic modes at Γ. One soft mode can dominate that part in a cell.", "known_error": "These weren't checked against measurements, and defect levels in a quenched cell's gap can inflate them. In 99 chalcogenide cells the electronic constant was a median 6% above that of a method in VASP, and the static one 9%. In this cell, the program warned that the k-points may be too few for this response.", "electronic_dielectric_constant": 10.7, "static_dielectric_constant": 19.8, "mean_born_charges_e": {"Ge": 2.2, "S": -2.11, "Se": -1.99}}, "run_times": ["r²SCAN+rVV10 relaxation, perturbation theory with a field and Allen–Feldman sums in our DFT code (100 atoms): 746 s on 16 vCPUs (AMD EPYC)."]}